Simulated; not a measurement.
{"formula": "BaTiO3", "space_group": "R3m", "property": "point defect", "of": {"defect": "Co on Ti's site"}, "method": {"name": "DD-RSH-CAM supercell at one k-point, with the atoms relaxed from where r²SCAN left them after a search in PBEsol, and corrected for its size", "program": "VASP 6.6.1, with our DFT code for the band gap and the permittivities, and pydefect 0.10.1 for the correction", "known_error": "Only four levels of V to Ni in semiconductors were checked, which were 0.5 eV from measured ones on average and up to 1.2; those tests had no relaxation in the hybrid. This method failed a later check on 3d metals on a host atom's site, though it would have passed without the cases in Ge. It missed 4 of 13 measured levels, and we allowed at most a fifth. With each missed one put at a band edge, it was off by 27% of the gap on average, and a guess of mid-gap by 28%. That leaves out 32 more, which it hadn't settled or hadn't been run for. Of the 8 in hosts other than Ge it missed 1, and was off by 19%, against that guess's 23%."}, "notes": ["Charges from +3 to −3 were calculated, in a supercell of 60 atoms whose images lie 9.8 Å apart. There, at one mean-value k-point, away from Γ, VASP relaxed 50 defect structures with PBEsol, and then, with r²SCAN, the best at each charge that the defect held. A relaxation stops, often at its first step in the second functional, once it is predicted to gain under 4 meV more in the first or 8 meV in the second, and that gain is counted. One that runs out of steps may have up to 50 meV left. The size correction (after Kumagai and Oba) uses a static permittivity of 24 to 46 by axis.", "The remaining notes are on the crystal's structure and ground state.", "The gap in r²SCAN is typically 20 to 30% too narrow, by our tests."], "caution": "Some of these results are doubtful; see the notes after them.", "structure": {"cell": {"a": 5.68, "c": 6.994}, "sites": [["Ba", "3a", 0, 0, 0], ["Ti", "3a", 0, 0, 0.4865], ["O", "9b", 0.1635, 0.8365, 0.3496]], "relaxed_in": "r²SCAN", "starting_structure": "a measured one from the Crystallography Open Database"}, "values": {"stable_charges": null, "transition_levels": null}, "ground_state": {"method": "r²SCAN", "program": "our DFT code", "energy_above_hull_meV_per_atom": 0, "magnetic_order": "none"}, "notes_on_the_results": {"notes": ["VASP then relaxed the perfect cell and eight of the defect's structures in DD-RSH-CAM, on the same lattice. The perfect cell's atoms moved by up to 0.03 Å, which gained 0.18 eV, and the defect's structures were given the same moves beforehand. The valence-band top is the perfect cell's highest level, moved by r²SCAN's step from its k-point to the true top. The gap of 5.22 eV is DD-RSH-CAM's by our DFT code on r²SCAN's structure, plus the 0.26 eV by which relaxing widened it at the cell's k-point. DD-RSH-CAM's share of exact exchange falls from 100% at short range to 19% at long range, which is the inverse of the crystal's electronic permittivity, and is half way between at 0.3 Å. Where a band edge is made of d levels whose shell isn't full, DD-RSH-CAM's gap can be far too wide: by 1 to 3 eV in the monoxides from MnO to NiO (Liu et al., 2020, J. Phys.: Condens. Matter 32, 015502). In our tests it is 0.7 eV too wide in TiO₂, whose shell is empty, and in LiCoO₂, whose cobalt has no moment, it is 6.5 eV where HSE06 gives 4.2.", "With r²SCAN, VASP also ran the states that are stable or nearly so in a larger supercell, of 130 atoms whose images lie 12.7 Å apart, but not every run there finished and came to rest. So they all keep the first cell's energies.", "Its levels in DD-RSH-CAM aren't settled, since not every run finished soundly.", "Counting from the valence-band top, the study from r²SCAN's energies, in HSE06's gap of 4.0 eV, has (+2/+1) at 0.90 eV; (+1/0) at 1.00 eV; (0/−1) at 1.25 eV; (−1/−2) at 1.83 eV; (−2/−3) at 3.41 eV. That puts (+2/+1) 3.07 eV, (+1/0) 2.96 eV, (0/−1) 2.71 eV, (−1/−2) 2.13 eV and (−2/−3) 0.55 eV below HSE06's conduction-band bottom.", "These further numbers aren't settled. By DD-RSH-CAM's own states, at +3, 0, −1, −2 and −3, (+3/−1) lies 0.42 eV above the valence-band top, (−1/−2) lies 1.80 eV above the valence-band top and (−2/−3) lies 1.78 eV below the conduction-band bottom.", "This defect has settled charges or levels only in r²SCAN, so no other functional confirms them."]}, "run_times": {"this_property": ["Our DFT code, r²SCAN DFPT permittivity and Born charges with their ground state (5 atoms, 128 k-points, further k-points of its own for the field's response): 5 s on 4 vCPUs (AMD EPYC).", "Our DFT code, RPA@r²SCAN dielectric matrix at one q-point with its ground state (5 atoms, 2×2×2 k-mesh, 585 empty bands, 150 eV screening cutoff): 3 s on 4 vCPUs (AMD EPYC).", "Our DFT code, DD-RSH-CAM single point (5 atoms, 128 k-points): 12 s on 16 vCPUs (AMD EPYC).", "Our DFT code, DD-RSH-CAM's screened stand-in single point with band energies (5 atoms, 128 k-points, bands at 2 k-points): 19 s on 16 vCPUs (AMD EPYC).", "Our DFT code, r²SCAN single point, 2 runs (5 atoms): 6 s (128 k-points) and 8 s (9×9×9 k-mesh) on 4 vCPUs (AMD EPYC).", "Our DFT code, HSE06 single point with band energies (5 atoms, 128 k-points, bands at 2 k-points): 14 s on 16 vCPUs (AMD EPYC).", "Our DFT code, r²SCAN single point with band energies (5 atoms, 250 k-points, bands at 4 k-points): 6 s on 4 vCPUs (AMD EPYC).", "Our DFT code, r²SCAN DFPT Γ-point phonons, permittivity and Born charges with their ground state (5 atoms, 128 k-points, further k-points of its own for the field's response): 19 s on 4 vCPUs (AMD EPYC).", "pydefect, finite-size charge corrections, 64 runs: 2 to 3 s each on 4 vCPUs, summing to 2.6 min.", "Its runs, timed or not, include those on the perfect crystal, and the semilocal search for the defect's structures."]}}